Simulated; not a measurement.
{"material": "amorphous Sr₀.₈Al₀.₂O₀.₆₇N₀.₂₉ on 4H-SiC", "family": "amorphous insulators on GaN and silicon carbide", "design": {"channel": "4H-SiC", "host": "Sr", "guest": "Al", "share": 0.2, "nitrogen": 0.3}, "what": "one cell of amorphous Sr₀.₈Al₀.₂O₀.₆₇N₀.₂₉", "formula": "Al11Sr44N15O38", "method": "Quenched from the melt with the learned potential PET-MAD, which also gave the vibrations, and relaxed with its cell in r²SCAN (our DFT code). The gap with vibrations is from one snapshot, so its difference from the gap at rest is noisy. A gap is at Γ. It passes over one filled level for every 20 anions, and up to as many empty ones that are spread over fewer than ten atoms. The optical permittivity is from r²SCAN in VASP.", "check_against_measurements": {"summary": "Barriers for holes were compared with 18 photoemission values from three groups, mostly of simple oxides on GaN. A change of insulator within one group's values was 0.63 eV off, against 1.03 eV for predicting no change, but among the metal oxides alone it was hardly better than predicting no change. Barriers for electrons failed the same check (1.6 eV off, no better than no change), and oxynitrides, the interface's own dipole and the other properties are unchecked.", "properties": {"barrier for holes": {"bar": "missed, with an error in a change of 0.63 eV, where 0.5 was allowed and predicting no change gives 1.03", "least_change_taken_as_resolved": "0.65 eV"}}, "failed": {"barrier for electrons": "an error in a change of 1.63 eV, against a bar of 0.50 and 1.60 for predicting no change"}}, "known_limit": "Against 12 measured cases on GaN and SiC, ten of this method's conduction edges were within about 0.8 eV, as often high as low. MgO's was about 3 eV too low, and that of an oxide of Al and Ti 1.5 eV too high. So a change in the barrier for electrons between insulators was no better than predicting none.", "caveats": ["By our own rule, a cell is partly crystallised if its cations' strongest Bragg peak is over half a perfect crystal's. Glassy ones have 0.15 to 0.4 of it, and some lie between.", "The hybrid's gaps of these glasses can miss those of real films by about 2 eV either way. Silica's is 9.9 eV against a measured 8.9 (Afanas'ev and Stesmans, 2000), and MgO's barriers on GaN are 2.3 eV for holes and 0.1 for electrons, against a measured 1.2 and 2.8 (Supardan and colleagues, 2019)."], "quench_ps": 13.8, "partly_crystallised": false, "gap_ev": {"r2scan": 1.546, "hse06": 2.149, "dielectric_dependent_pbe0": 2.65, "dielectric_dependent_pbe0_with_vibrations": 2.672}, "cations": {"Al": {"anions_around": 4.0, "median_bond_angstrom": 1.842}, "Sr": {"anions_around": 5.136, "median_bond_angstrom": 2.561}}, "largest_force_left_ev_angstrom": 0.051, "structure_from_learned_potential": {"lattice_angstrom": [[12.548, 0.0, 0.0], [0.0, 12.548, 0.0], [0.0, 0.0, 12.548]], "sites_fractional": [["Al", 0.0601, 0.0788, 0.3193], ["O", 0.3522, 0.4724, 0.9722], ["O", 0.0885, 0.9605, 0.4059], ["Al", 0.919, 0.9844, 0.112], ["Sr", 0.6061, 0.3209, 0.6619], ["O", 0.8767, 0.495, 0.8806], ["O", 0.5796, 0.4733, 0.1574], ["Sr", 0.2052, 0.5463, 0.0889], ["O", 0.3358, 0.0435, 0.8277], ["O", 0.0732, 0.4457, 0.9843], ["N", 0.159, 0.1651, 0.9736], ["O", 0.9938, 0.973, 0.9874], ["O", 0.1137, 0.6837, 0.2174], ["N", 0.4262, 0.72, 0.1879], ["Sr", 0.7909, 0.6411, 0.7707], ["Al", 0.2869, 0.0832, 0.956], ["Sr", 0.7682, 0.7057, 0.1294], ["Sr", 0.9627, 0.0187, 0.5503], ["Al", 0.5696, 0.5997, 0.671], ["Sr", 0.1084, 0.5679, 0.5974], ["O", 0.4248, 0.765, 0.8906], ["Al", 0.5608, 0.7913, 0.8651], ["Sr", 0.7718, 0.4406, 0.201], ["Sr", 0.5511, 0.3525, 0.3372], ["Sr", 0.1821, 0.8219, 0.5539], ["Sr", 0.5183, 0.107, 0.862], ["O", 0.647, 0.5035, 0.7363], ["Sr", 0.2678, 0.0828, 0.6551], ["N", 0.7456, 0.6293, 0.3186], ["O", 0.9013, 0.5654, 0.1017], ["O", 0.3133, 0.9718, 0.5057], ["N", 0.0264, 0.0649, 0.1762], ["Sr", 0.7895, 0.2356, 0.4602], ["Sr", 0.7899, 0.9113, 0.9229], ["O", 0.6156, 0.239, 0.9834], ["Sr", 0.9108, 0.3886, 0.7174], ["O", 0.7041, 0.1263, 0.5965], ["N", 0.7611, 0.2805, 0.7723], ["N", 0.3417, 0.7082, 0.4956], ["Sr", 0.9869, 0.8296, 0.729], ["Al", 0.8049, 0.1626, 0.6974], ["N", 0.877, 0.3324, 0.0665], ["Al", 0.437, 0.6001, 0.5168], ["Sr", 0.7061, 0.9417, 0.661], ["Sr", 0.3143, 0.6105, 0.8143], ["Sr", 0.3119, 0.4085, 0.6062], ["O", 0.8906, 0.372, 0.3485], ["Sr", 0.4602, 0.8225, 0.6163], ["N", 0.9111, 0.5761, 0.6181], ["O", 0.9229, 0.2134, 0.618], ["Sr", 0.0282, 0.0908, 0.8165], ["Sr", 0.2417, 0.602, 0.3631], ["Sr", 0.0399, 0.291, 0.4561], ["O", 0.5081, 0.991, 0.242], ["Sr", 0.9974, 0.5339, 0.2883], ["O", 0.1592, 0.7174, 0.7238], ["O", 0.429, 0.2529, 0.2389], ["Sr", 0.4884, 0.8723, 0.0857], ["Sr", 0.4595, 0.3282, 0.0644], ["O", 0.5748, 0.9133, 0.5035], ["N", 0.1124, 0.9772, 0.6872], ["O", 0.1776, 0.6935, 0.9636], ["O", 0.9005, 0.7538, 0.8822], ["O", 0.4053, 0.1371, 0.0159], ["N", 0.1875, 0.1473, 0.3565], ["O", 0.158, 0.4239, 0.2278], ["N", 0.2389, 0.966, 0.0349], ["O", 0.1896, 0.4664, 0.7481], ["O", 0.5981, 0.9256, 0.8416], ["Sr", 0.0572, 0.5914, 0.8441], ["Sr", 0.2429, 0.859, 0.8595], ["N", 0.8644, 0.8232, 0.5637], ["Sr", 0.9971, 0.8099, 0.318], ["Sr", 0.2215, 0.3458, 0.8899], ["Sr", 0.7534, 0.5181, 0.4905], ["O", 0.891, 0.8527, 0.1517], ["O", 0.6303, 0.7547, 0.9859], ["Sr", 0.2773, 0.3297, 0.3361], ["Sr", 0.0731, 0.2868, 0.1137], ["O", 0.6534, 0.3604, 0.4931], ["O", 0.795, 0.0496, 0.0896], ["O", 0.6769, 0.1978, 0.3044], ["Sr", 0.2447, 0.8061, 0.15], ["O", 0.0535, 0.6931, 0.4632], ["Sr", 0.5471, 0.6046, 0.3024], ["Sr", 0.4246, 0.8502, 0.3611], ["Al", 0.2269, 0.0084, 0.3992], ["Sr", 0.605, 0.1238, 0.147], ["O", 0.1741, 0.4299, 0.4788], ["N", 0.8488, 0.6603, 0.3662], ["Sr", 0.4861, 0.6079, 0.0365], ["N", 0.5799, 0.6409, 0.5286], ["Sr", 0.5615, 0.0797, 0.424], ["O", 0.9462, 0.1318, 0.3833], ["Sr", 0.8555, 0.1952, 0.2235], ["Al", 0.9168, 0.6906, 0.5177], ["Sr", 0.8007, 0.1854, 0.9457], ["Al", 0.1107, 0.0402, 0.0491], ["N", 0.8384, 0.0413, 0.7768], ["O", 0.5933, 0.7211, 0.7461], ["O", 0.4111, 0.4903, 0.4252], ["O", 0.4322, 0.5533, 0.6599], ["Al", 0.9297, 0.4568, 0.0086], ["Sr", 0.3324, 0.0883, 0.197], ["O", 0.2723, 0.9301, 0.2921], ["Sr", 0.6976, 0.4053, 0.9042], ["Sr", 0.7048, 0.7846, 0.4428], ["Sr", 0.0104, 0.7488, 0.0388]]}, "structure_after_r2scan": {"lattice_angstrom": [[12.564, 0.177, -0.223], [0.177, 12.576, 0.034], [-0.223, 0.034, 12.499]], "sites_fractional": [["Al", 0.0646, 0.0788, 0.321], ["O", 0.3514, 0.474, 0.9742], ["O", 0.0932, 0.9579, 0.4058], ["Al", 0.9313, 0.9877, 0.1066], ["Sr", 0.6013, 0.3319, 0.6524], ["O", 0.8755, 0.4958, 0.8768], ["O", 0.5729, 0.4678, 0.1606], ["Sr", 0.2112, 0.5476, 0.0941], ["O", 0.3396, 0.04, 0.8316], ["O", 0.0717, 0.4519, 0.9885], ["N", 0.1719, 0.1679, 0.9794], ["O", 0.0046, 0.9809, 0.9838], ["O", 0.1079, 0.6825, 0.2198], ["N", 0.4163, 0.7199, 0.1879], ["Sr", 0.7923, 0.6435, 0.7681], ["Al", 0.2978, 0.0801, 0.9602], ["Sr", 0.7653, 0.7175, 0.1421], ["Sr", 0.9597, 0.0182, 0.5478], ["Al", 0.5721, 0.6008, 0.6705], ["Sr", 0.1038, 0.5661, 0.5985], ["O", 0.4229, 0.7677, 0.884], ["Al", 0.5603, 0.7913, 0.8668], ["Sr", 0.769, 0.4463, 0.1976], ["Sr", 0.552, 0.3506, 0.3295], ["Sr", 0.1776, 0.8197, 0.5556], ["Sr", 0.5218, 0.1052, 0.8584], ["O", 0.6589, 0.5034, 0.7279], ["Sr", 0.2666, 0.0794, 0.6588], ["N", 0.7336, 0.6303, 0.3153], ["O", 0.8938, 0.5663, 0.1005], ["O", 0.3133, 0.9627, 0.517], ["N", 0.0364, 0.0675, 0.1752], ["Sr", 0.7927, 0.2373, 0.4543], ["Sr", 0.7927, 0.9125, 0.9239], ["O", 0.6178, 0.2388, 0.9818], ["Sr", 0.8947, 0.3918, 0.7118], ["O", 0.7144, 0.1182, 0.5815], ["N", 0.7537, 0.276, 0.7662], ["N", 0.3348, 0.7061, 0.4984], ["Sr", 0.9844, 0.8344, 0.7305], ["Al", 0.8038, 0.1594, 0.6926], ["N", 0.8765, 0.3342, 0.0617], ["Al", 0.4343, 0.5991, 0.5187], ["Sr", 0.708, 0.9395, 0.6589], ["Sr", 0.3148, 0.611, 0.812], ["Sr", 0.3132, 0.4096, 0.6086], ["O", 0.8924, 0.3717, 0.3441], ["Sr", 0.4537, 0.8264, 0.6192], ["N", 0.9082, 0.5798, 0.6153], ["O", 0.9232, 0.2128, 0.6213], ["Sr", 0.0282, 0.0954, 0.8144], ["Sr", 0.234, 0.5992, 0.3677], ["Sr", 0.0421, 0.2879, 0.4599], ["O", 0.5139, 0.9864, 0.2453], ["Sr", 0.9952, 0.533, 0.2928], ["O", 0.1556, 0.7151, 0.7247], ["O", 0.4222, 0.2559, 0.2386], ["Sr", 0.4682, 0.8788, 0.0796], ["Sr", 0.4615, 0.325, 0.0626], ["O", 0.5714, 0.9128, 0.508], ["N", 0.1114, 0.9762, 0.6911], ["O", 0.1733, 0.6941, 0.967], ["O", 0.8999, 0.7558, 0.879], ["O", 0.4224, 0.1198, 0.0231], ["N", 0.1892, 0.1469, 0.3683], ["O", 0.1598, 0.4243, 0.2295], ["N", 0.2502, 0.9648, 0.0396], ["O", 0.192, 0.4675, 0.7488], ["O", 0.6016, 0.9225, 0.8389], ["Sr", 0.0569, 0.5925, 0.8428], ["Sr", 0.2347, 0.8592, 0.8628], ["N", 0.8652, 0.8274, 0.5587], ["Sr", 0.9913, 0.8122, 0.3191], ["Sr", 0.2195, 0.3504, 0.8945], ["Sr", 0.7509, 0.5239, 0.4865], ["O", 0.9007, 0.8569, 0.1439], ["O", 0.6238, 0.7558, 0.9939], ["Sr", 0.278, 0.3273, 0.3442], ["Sr", 0.0762, 0.2891, 0.1158], ["O", 0.6598, 0.3639, 0.4863], ["O", 0.8034, 0.0514, 0.085], ["O", 0.6792, 0.1975, 0.2965], ["Sr", 0.235, 0.8093, 0.1593], ["O", 0.0484, 0.6895, 0.4601], ["Sr", 0.5391, 0.6021, 0.3034], ["Sr", 0.4278, 0.8449, 0.3633], ["Al", 0.2311, 0.0061, 0.4065], ["Sr", 0.6096, 0.1121, 0.141], ["O", 0.1698, 0.4299, 0.4804], ["N", 0.8426, 0.6647, 0.3598], ["Sr", 0.4834, 0.6123, 0.039], ["N", 0.5754, 0.6428, 0.528], ["Sr", 0.5716, 0.0775, 0.4228], ["O", 0.9495, 0.1321, 0.3802], ["Sr", 0.857, 0.1984, 0.2174], ["Al", 0.9136, 0.6927, 0.5133], ["Sr", 0.8018, 0.1854, 0.9418], ["Al", 0.1216, 0.0429, 0.0499], ["N", 0.8406, 0.0391, 0.7753], ["O", 0.5934, 0.7173, 0.7508], ["O", 0.4076, 0.4877, 0.4292], ["O", 0.4378, 0.549, 0.6625], ["Al", 0.9276, 0.4586, 0.0074], ["Sr", 0.3364, 0.0896, 0.2028], ["O", 0.2789, 0.9353, 0.2972], ["Sr", 0.6974, 0.4046, 0.9002], ["Sr", 0.6991, 0.7838, 0.4417], ["Sr", 0.0024, 0.7284, 0.0447]]}, "run_times": ["r²SCAN and HSE06 on the channel's crystal in our DFT code (8 atoms): 8 s on 16 vCPUs (Intel Xeon).", "melt, quench and vibrations of the glass with PET-MAD, 6 runs (108 atoms): 1,659 to 2,059 s each on 4 vCPUs (AMD EPYC).", "r²SCAN relaxation of the glass in our DFT code, 5 runs (108 atoms): 147 to 1,600 s each on 16 vCPUs (AMD EPYC, Intel Xeon).", "levels of the glass in our DFT code, once with HSE06 and twice with dielectric-dependent PBE0, 5 runs (108 atoms): 513 to 756 s each on 16 vCPUs (Intel Xeon).", "r²SCAN relaxation of the glass in our DFT code, with no result: 1,129 s on 16 vCPUs (Intel Xeon).", "melt and quench of the insulator on the channel with PET-MAD, 10 runs (280 atoms): 734 to 1,917 s each on 16 vCPUs (AMD EPYC, Intel Xeon).", "r²SCAN relaxation of the stack in our DFT code, 10 runs (376 atoms): 388 to 1,860 s each on 16 vCPUs (Intel Xeon)."]}